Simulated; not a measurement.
{"series": "Crystals in Pnma with 4 Ge, 4 Hf and 4 X in the primitive cell: Hall coefficients", "what_changes": "the element X, and at times its site or the structure's type", "about": "These values are gathered from the members' own records, and the series may have further members that aren't given here. A pair of members is compared in the methods that have both. The methods disagree on it if two put it in opposite orders, each by more than any stated margin, and it's otherwise too close to tell if one is within that margin. Signs are counted likewise. A percentage is null where the mean size is within the margin. Agreement between methods doesn't show that they're right.", "quantities": [{"quantity": "the mean weak-field Hall coefficient at 295 K, for equal mean free paths, in 1e-10 m³/C", "methods_and_checks": ["Plane-wave PAW DFT, on perfect crystals at zero pressure, some of which may really be disordered, or stable only at another pressure or temperature. The main method is r²SCAN. Every method takes the main one's 0 K lattice. The transport is semiclassical, and the scattering isn't calculated: all states are assumed to have equal paths. The mean is a third of the Hall tensor's trace, and is negative for electrons. Our Hall coefficients missed their lab check, which was fixed beforehand for equal paths. In 15 nonmagnetic compounds at room temperature, two of them silicides and none an aluminide, the main method's differed from the measured ones by a median 59%, with one sign wrong, and 5 of 14 elements' signs were wrong too. For equal times the compounds' differed by 57%, with no sign wrong. With the phonons' own scattering they differed by 39%, with no sign wrong, in the 14 that gave a value. Most of the measurements are of films or were read off figures, and three doubtful ones were left out. Other studies of three of our worst misses, which we looked for only afterwards, differ from those used by up to tenfold and lie nearer to ours, so these figures may overstate our errors up to twofold."], "members": [{"member": "HfNiGe (Pnma)", "note": "In HSE06 its Fermi surface is small, so a slight shift of its bands or slight doping could change these values greatly. In r²SCAN its bands' parts of the mean Hall coefficient for equal paths nearly cancel, so unequal scattering could change even its sign. In r²SCAN its ρλ differs 2.1-fold between directions, so a polycrystal's Hall coefficient can lie far from this mean.", "r²SCAN": -17.4, "PBEsol": -19.1, "LAK": -18.1, "HSE06": -27.9, "r²SCAN with spin–orbit coupling": -17.8}, {"member": "HfMoGe (Pnma)", "note": "For a field along at least one axis, the Hall coefficient's sign depends on the scattering. In r²SCAN its bands' parts of the mean Hall coefficient for equal paths nearly cancel, so unequal scattering could change even its sign.", "r²SCAN": -1.6, "PBEsol": -3.09, "LAK": 0.331, "HSE06": 1.42, "r²SCAN with spin–orbit coupling": -1.28}, {"member": "HfRhGe (Pnma)", "note": "In HSE06 the program warned of a possible lower state, with a gap or unpaired spins, though true metals can get that warning too. None was searched for. In r²SCAN its bands' parts of the mean Hall coefficient for equal paths nearly cancel, so unequal scattering could change even its sign.", "r²SCAN": 0.792, "PBEsol": 0.861, "LAK": 0.751, "HSE06": 0.618, "r²SCAN with spin–orbit coupling": 0.818}, {"member": "HfIrGe (Pnma)", "note": "In HSE06 the program warned of a possible lower state, with a gap or unpaired spins, though true metals can get that warning too. None was searched for. The mean Hall coefficient's sign depends on the scattering: r²SCAN's for equal paths is the opposite of that for equal times, and so may be wrong. In r²SCAN its bands' parts of the mean Hall coefficient for equal paths nearly cancel, so unequal scattering could change even its sign.", "r²SCAN": -0.003, "PBEsol": -0.086, "LAK": 0.083, "HSE06": -0.021, "r²SCAN with spin–orbit coupling": -0.905}], "agreement": {"margin": 0.05, "all methods": {"on_each_member's_sign": {"agree": 2, "disagree": 2}, "on_each_pair's_order": {"agree": 4, "disagree": 2}}, "PBEsol against r²SCAN": {"on_each_member's_sign": {"agree": 3, "disagree": 0, "too_close_to_tell": 1}, "on_each_pair's_order": {"agree": 6, "disagree": 0}, "mean_difference": -0.801, "mean_absolute_difference_as_percent_of_the_mean_size": 16.9, "mean_absolute_difference_in_changes_between_members_as_percent_of_their_mean_size": 12.0}, "LAK against r²SCAN": {"on_each_member's_sign": {"agree": 2, "disagree": 1, "too_close_to_tell": 1}, "on_each_pair's_order": {"agree": 5, "disagree": 1}, "mean_difference": 0.319, "mean_absolute_difference_as_percent_of_the_mean_size": 13.9, "mean_absolute_difference_in_changes_between_members_as_percent_of_their_mean_size": 14.3}, "HSE06 against r²SCAN": {"on_each_member's_sign": {"agree": 2, "disagree": 1, "too_close_to_tell": 1}, "on_each_pair's_order": {"agree": 4, "disagree": 2}, "mean_difference": -1.92, "mean_absolute_difference_as_percent_of_the_mean_size": 69.3, "mean_absolute_difference_in_changes_between_members_as_percent_of_their_mean_size": 72.5}, "r²SCAN with spin–orbit coupling against r²SCAN": {"on_each_member's_sign": {"agree": 3, "disagree": 0, "too_close_to_tell": 1}, "on_each_pair's_order": {"agree": 6, "disagree": 0}, "mean_difference": -0.239, "mean_absolute_difference_as_percent_of_the_mean_size": 8.3, "mean_absolute_difference_in_changes_between_members_as_percent_of_their_mean_size": 7.3}}}, {"quantity": "the mean weak-field Hall coefficient at 295 K, for equal relaxation times, in 1e-10 m³/C", "methods_and_checks": ["Plane-wave PAW DFT, on perfect crystals at zero pressure, some of which may really be disordered, or stable only at another pressure or temperature. The main method is r²SCAN. Every method takes the main one's 0 K lattice. The transport is semiclassical, and the scattering isn't calculated: all states are assumed to have equal times. The mean is a third of the Hall tensor's trace, and is negative for electrons. Our Hall coefficients missed their lab check, which was fixed beforehand for equal paths. In 15 nonmagnetic compounds at room temperature, two of them silicides and none an aluminide, the main method's differed from the measured ones by a median 59%, with one sign wrong, and 5 of 14 elements' signs were wrong too. For equal times the compounds' differed by 57%, with no sign wrong. With the phonons' own scattering they differed by 39%, with no sign wrong, in the 14 that gave a value. Most of the measurements are of films or were read off figures, and three doubtful ones were left out. Other studies of three of our worst misses, which we looked for only afterwards, differ from those used by up to tenfold and lie nearer to ours, so these figures may overstate our errors up to twofold."], "members": [{"member": "HfNiGe (Pnma)", "note": "In HSE06 its Fermi surface is small, so a slight shift of its bands or slight doping could change these values greatly. In r²SCAN its bands' parts of the mean Hall coefficient for equal paths nearly cancel, so unequal scattering could change even its sign. In r²SCAN its ρλ differs 2.1-fold between directions, so a polycrystal's Hall coefficient can lie far from this mean.", "r²SCAN": -5.0, "PBEsol": -1.88, "LAK": -9.23, "HSE06": -23.3, "r²SCAN with spin–orbit coupling": 4.16}, {"member": "HfMoGe (Pnma)", "note": "For a field along at least one axis, the Hall coefficient's sign depends on the scattering. In r²SCAN its bands' parts of the mean Hall coefficient for equal paths nearly cancel, so unequal scattering could change even its sign.", "r²SCAN": -3.2, "PBEsol": -3.24, "LAK": -2.74, "HSE06": -2.69, "r²SCAN with spin–orbit coupling": -3.21}, {"member": "HfRhGe (Pnma)", "note": "In HSE06 the program warned of a possible lower state, with a gap or unpaired spins, though true metals can get that warning too. None was searched for. In r²SCAN its bands' parts of the mean Hall coefficient for equal paths nearly cancel, so unequal scattering could change even its sign.", "r²SCAN": 1.41, "PBEsol": 1.49, "LAK": 1.39, "HSE06": 1.02, "r²SCAN with spin–orbit coupling": 1.08}, {"member": "HfIrGe (Pnma)", "note": "In HSE06 the program warned of a possible lower state, with a gap or unpaired spins, though true metals can get that warning too. None was searched for. The mean Hall coefficient's sign depends on the scattering: r²SCAN's for equal paths is the opposite of that for equal times, and so may be wrong. In r²SCAN its bands' parts of the mean Hall coefficient for equal paths nearly cancel, so unequal scattering could change even its sign.", "r²SCAN": 0.585, "PBEsol": 0.673, "LAK": 0.428, "HSE06": 0.31, "r²SCAN with spin–orbit coupling": 0.388}], "agreement": {"margin": 0.05, "all methods": {"on_each_member's_sign": {"agree": 3, "disagree": 1}, "on_each_pair's_order": {"agree": 3, "disagree": 3}}, "PBEsol against r²SCAN": {"on_each_member's_sign": {"agree": 4, "disagree": 0}, "on_each_pair's_order": {"agree": 5, "disagree": 1}, "mean_difference": 0.812, "mean_absolute_difference_as_percent_of_the_mean_size": 32.6, "mean_absolute_difference_in_changes_between_members_as_percent_of_their_mean_size": 41.2}, "LAK against r²SCAN": {"on_each_member's_sign": {"agree": 4, "disagree": 0}, "on_each_pair's_order": {"agree": 6, "disagree": 0}, "mean_difference": -0.987, "mean_absolute_difference_as_percent_of_the_mean_size": 47.7, "mean_absolute_difference_in_changes_between_members_as_percent_of_their_mean_size": 61.7}, "HSE06 against r²SCAN": {"on_each_member's_sign": {"agree": 4, "disagree": 0}, "on_each_pair's_order": {"agree": 6, "disagree": 0}, "mean_difference": -4.61, "mean_absolute_difference_as_percent_of_the_mean_size": 191.0, "mean_absolute_difference_in_changes_between_members_as_percent_of_their_mean_size": 245.7}, "r²SCAN with spin–orbit coupling against r²SCAN": {"on_each_member's_sign": {"agree": 3, "disagree": 1}, "on_each_pair's_order": {"agree": 3, "disagree": 3}, "mean_difference": 2.16, "mean_absolute_difference_as_percent_of_the_mean_size": 95.1, "mean_absolute_difference_in_changes_between_members_as_percent_of_their_mean_size": 124.5}}}, {"quantity": "the transverse magnetoresistance at 295 K, in 10 T and for a path of 10 nm, in %", "methods_and_checks": ["Plane-wave PAW DFT, on perfect crystals at zero pressure, some of which may really be disordered, or stable only at another pressure or temperature. The main method is r²SCAN. Every method takes the main one's 0 K lattice. The transport is semiclassical, and the scattering isn't calculated: all states are assumed to have equal paths. It's a mean over three axes at right angles, and has no lab check."], "members": [{"member": "HfNiGe (Pnma)", "note": "In HSE06 its Fermi surface is small, so a slight shift of its bands or slight doping could change these values greatly.", "r²SCAN": 3.7, "PBEsol": 4.1, "LAK": 3.9, "HSE06": 4.1, "r²SCAN with spin–orbit coupling": 6.0}, {"member": "HfMoGe (Pnma)", "r²SCAN": 2.7, "PBEsol": 2.7, "LAK": 2.8, "HSE06": 2.7, "r²SCAN with spin–orbit coupling": 3.1}, {"member": "HfRhGe (Pnma)", "note": "In HSE06 the program warned of a possible lower state, with a gap or unpaired spins, though true metals can get that warning too. None was searched for.", "r²SCAN": 1.2, "PBEsol": 1.3, "LAK": 1.2, "HSE06": 1.1, "r²SCAN with spin–orbit coupling": 1.5}, {"member": "HfIrGe (Pnma)", "note": "In HSE06 the program warned of a possible lower state, with a gap or unpaired spins, though true metals can get that warning too. None was searched for.", "r²SCAN": 1.0, "PBEsol": 1.0, "LAK": 1.0, "HSE06": 0.91, "r²SCAN with spin–orbit coupling": 1.3}], "agreement": {"margin": 0.01, "all methods": {"on_each_member's_sign": {"agree": 4, "disagree": 0}, "on_each_pair's_order": {"agree": 6, "disagree": 0}}, "PBEsol against r²SCAN": {"on_each_member's_sign": {"agree": 4, "disagree": 0}, "on_each_pair's_order": {"agree": 6, "disagree": 0}, "mean_difference": 0.125, "mean_absolute_difference_as_percent_of_the_mean_size": 5.8, "mean_absolute_difference_in_changes_between_members_as_percent_of_their_mean_size": 13.5}, "LAK against r²SCAN": {"on_each_member's_sign": {"agree": 4, "disagree": 0}, "on_each_pair's_order": {"agree": 6, "disagree": 0}, "mean_difference": 0.075, "mean_absolute_difference_as_percent_of_the_mean_size": 3.5, "mean_absolute_difference_in_changes_between_members_as_percent_of_their_mean_size": 7.3}, "HSE06 against r²SCAN": {"on_each_member's_sign": {"agree": 4, "disagree": 0}, "on_each_pair's_order": {"agree": 6, "disagree": 0}, "mean_difference": 0.0525, "mean_absolute_difference_as_percent_of_the_mean_size": 6.9, "mean_absolute_difference_in_changes_between_members_as_percent_of_their_mean_size": 16.6}, "r²SCAN with spin–orbit coupling against r²SCAN": {"on_each_member's_sign": {"agree": 4, "disagree": 0}, "on_each_pair's_order": {"agree": 6, "disagree": 0}, "mean_difference": 0.825, "mean_absolute_difference_as_percent_of_the_mean_size": 38.4, "mean_absolute_difference_in_changes_between_members_as_percent_of_their_mean_size": 63.5}}}]}